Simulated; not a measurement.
{"series": "Ru(dmpd)* → Ru(CH3C(CH)CHC(CH2)CH3)* + H* (dmpd is 2,4-dimethylpentadienyl, C7H11), on the clean faces of conductors", "what_changes": "the face", "about": "These values are gathered from the members' own records, and the series may have further members that aren't given here. A pair of members is compared in the methods that have both. The methods disagree on it if two put it in opposite orders, each by more than any stated margin, and it's otherwise too close to tell if one is within that margin. Signs are counted likewise. A percentage is null where the mean size is within the margin. Agreement between methods doesn't show that they're right.", "quantities": [{"quantity": "the reaction's energy, in eV", "methods_and_checks": ["Plane-wave PAW DFT. rev-vdW-DF2 made the structures and vibrations, from starts that learned potentials proposed, and r²SCAN+rVV10, optB88-vdW and RPBE are single points on those structures. optB88-vdW is close kin to rev-vdW-DF2, so their agreement shows little, and RPBE has no dispersion, so it binds large fragments too weakly. A star marks what is adsorbed. Each fragment is alone in its cell on a clean face, where a film that grows is crowded and rough. Energies are electronic, with no zero-point energy unless they say so. Against 9 binding energies of H, O and small molecules on Ru, Rh and Ir, derived from measurements, the mean absolute error was 0.33 eV (29% of the mean size) in rev-vdW-DF2, 0.49 (43%) in r²SCAN+rVV10, 0.33 (29%) in optB88-vdW and 0.29 (25%) in RPBE. In rev-vdW-DF2, all of them were too strong. RPBE's error is mostly that of NH₃ and two alkanes, which it binds too weakly or not at all. In rev-vdW-DF2, 7 differences between them of over 0.2 eV (0.61 on average) were 25% off, and 100% had the right sign. So rev-vdW-DF2 missed our pass mark (0.2 eV and 25%, with differences under 50% off and 85% right in sign). Trends between faces are barely tested. No measured case had a halogen, a precursor or a large ligand, or was on Mo or a compound. In all 26 whole reactions that were checked against tabulated enthalpies (of metal halides, carbonyls and RuO₄), all four methods put the way from the gaseous precursor to the film too far uphill, by a mean 1.6 to 1.9 eV a molecule (47% to 57% of the mean size). Their spread doesn't show this error, and how it's shared among the steps is unknown."], "members": [{"member": "Ru(0001)", "rev-vdW-DF2": -0.36, "r²SCAN+rVV10": -0.34, "optB88-vdW": -0.3, "RPBE": -0.18}, {"member": "Ru(10-15)", "rev-vdW-DF2": -0.47, "r²SCAN+rVV10": -0.61, "optB88-vdW": -0.36, "RPBE": -0.39}], "agreement": {"margin": 0.05, "all methods but RPBE": {"on_each_member's_sign": {"agree": 2, "disagree": 0}, "on_each_pair's_order": {"agree": 1, "disagree": 0}}, "all methods": {"on_each_member's_sign": {"agree": 2, "disagree": 0}, "on_each_pair's_order": {"agree": 1, "disagree": 0}}, "r²SCAN+rVV10 against rev-vdW-DF2": {"on_each_member's_sign": {"agree": 2, "disagree": 0}, "on_each_pair's_order": {"agree": 1, "disagree": 0}, "mean_difference": -0.06, "mean_absolute_difference_as_percent_of_the_mean_size": 19.3, "mean_absolute_difference_in_changes_between_members_as_percent_of_their_mean_size": 145.5}, "optB88-vdW against rev-vdW-DF2": {"on_each_member's_sign": {"agree": 2, "disagree": 0}, "on_each_pair's_order": {"agree": 1, "disagree": 0}, "mean_difference": 0.085, "mean_absolute_difference_as_percent_of_the_mean_size": 20.5, "mean_absolute_difference_in_changes_between_members_as_percent_of_their_mean_size": 45.5}, "RPBE against rev-vdW-DF2": {"on_each_member's_sign": {"agree": 2, "disagree": 0}, "on_each_pair's_order": {"agree": 1, "disagree": 0}, "mean_difference": 0.13, "mean_absolute_difference_as_percent_of_the_mean_size": 31.3, "mean_absolute_difference_in_changes_between_members_as_percent_of_their_mean_size": 90.9}}}, {"quantity": "the barrier, as the rise from the reactants to the highest of them, the top and the products, in eV", "methods_and_checks": ["Plane-wave PAW DFT. rev-vdW-DF2 made the structures and vibrations, from starts that learned potentials proposed, and r²SCAN+rVV10, optB88-vdW and RPBE are single points on those structures. optB88-vdW is close kin to rev-vdW-DF2, so their agreement shows little, and RPBE has no dispersion, so it binds large fragments too weakly. A star marks what is adsorbed. Each fragment is alone in its cell on a clean face, where a film that grows is crowded and rough. Energies are electronic, with no zero-point energy unless they say so. Against 15 barriers of small molecules on Ru, Rh, Ir and NiAl, derived from measurements (three are those of functionals that match molecular beams, one of them RPBE), the mean absolute error was 0.41 eV (46% of the mean size) in rev-vdW-DF2, 0.50 (55%) in r²SCAN+rVV10, 0.35 (39%) in optB88-vdW and 0.16 (18%) in RPBE. On average rev-vdW-DF2 put the 7 from the gas 0.56 eV (77%) too low, the 5 splittings on the surface 0.29 eV (31%) too low and the 3 recombinations 0.28 eV (22%) too high. In rev-vdW-DF2, 29 differences between them of over 0.2 eV (0.87 on average) were 58% off, and 86% had the right sign. So rev-vdW-DF2 missed our pass mark (0.2 eV and 25%, with differences under 50% off and 85% right in sign). RPBE met it. Trends between faces are barely tested. No measured case had a halogen, a precursor or a large ligand, or was on Mo or a silicide. In all 26 whole reactions that were checked against tabulated enthalpies (of metal halides, carbonyls and RuO₄), all four methods put the way from the gaseous precursor to the film too far uphill, by a mean 1.6 to 1.9 eV a molecule (47% to 57% of the mean size). Their spread doesn't show this error, and how it's shared among the steps is unknown."], "members": [{"member": "Ru(0001)", "rev-vdW-DF2": 0.4, "r²SCAN+rVV10": 0.42, "optB88-vdW": 0.48, "RPBE": 0.68}, {"member": "Ru(10-15)", "rev-vdW-DF2": 0.86, "r²SCAN+rVV10": 0.87, "optB88-vdW": 0.97, "RPBE": 1.14}], "agreement": {"margin": 0.05, "all methods but RPBE": {"on_each_member's_sign": {"agree": 2, "disagree": 0}, "on_each_pair's_order": {"agree": 1, "disagree": 0}}, "all methods": {"on_each_member's_sign": {"agree": 2, "disagree": 0}, "on_each_pair's_order": {"agree": 1, "disagree": 0}}, "r²SCAN+rVV10 against rev-vdW-DF2": {"on_each_member's_sign": {"agree": 2, "disagree": 0}, "on_each_pair's_order": {"agree": 1, "disagree": 0}, "mean_difference": 0.015, "mean_absolute_difference_as_percent_of_the_mean_size": 2.4, "mean_absolute_difference_in_changes_between_members_as_percent_of_their_mean_size": 2.2}, "optB88-vdW against rev-vdW-DF2": {"on_each_member's_sign": {"agree": 2, "disagree": 0}, "on_each_pair's_order": {"agree": 1, "disagree": 0}, "mean_difference": 0.095, "mean_absolute_difference_as_percent_of_the_mean_size": 15.1, "mean_absolute_difference_in_changes_between_members_as_percent_of_their_mean_size": 6.5}, "RPBE against rev-vdW-DF2": {"on_each_member's_sign": {"agree": 2, "disagree": 0}, "on_each_pair's_order": {"agree": 1, "disagree": 0}, "mean_difference": 0.28, "mean_absolute_difference_as_percent_of_the_mean_size": 44.4, "mean_absolute_difference_in_changes_between_members_as_percent_of_their_mean_size": 0.0}}}]}